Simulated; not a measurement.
{"material": "Hg₀.₁₂₅Zn₀.₈₇₅Te/In₀.₂₅Ga₀.₇₅Sb on Al₀.₈₇₅Ga₀.₁₂₅Sb(110)", "family": "junctions between semiconductors of different families", "design": {"substrate": "Al0.875Ga0.125Sb", "face": "110", "first": "Hg0.125Zn0.875Te", "second": "In0.25Ga0.75Sb"}, "method": "VASP, version 6.6.1. Each layer is strained to the substrate's lattice and relaxed in r²SCAN+rVV10, an alloy as one quasirandom cell of 32 atoms. Its band edges are HSE06's, plus the shift that spin–orbit coupling gives the valence edge at Γ in r²SCAN. An alloy's conduction edge is the centre of its lowest valley, by our own unfolding of the cell's states. A cubic alloy's valence edge comes from the centre of its cell's three top levels, which our own code splits again by the standard three-band formula, with the parent crystals' calculated splitting under that strain and the cell's own strength of spin–orbit coupling. A superlattice of the two, of 24 to 128 atoms and relaxed in r²SCAN, lines them up by the electrostatic potential at its inner atoms. Our own optimiser moves the atoms, and a step whose electrons don't converge is discarded and repeated with another algorithm.", "check_against_measurements": {"summary": "Against 14 measured junctions between families, the barrier for holes missed by 0.38 eV on average and by up to 0.75. Ten have germanium or its tin alloy as one side, six of them from one laboratory, and all ten steps came out too large in size. Only two join a III–V to a II–VI, and both came out about 0.2 eV too small. The other two, with silicon and copper chloride, came out 0.6 eV too small, and silicon-rich layers were left out of these rules after that was seen. Ten were measured on (001), where the offset depends on the interface's make-up, and all were calculated on (110). Barriers for electrons missed by 0.34 on average, their changes were no better than predicting none, and the gaps weren't scored.", "properties": {"barrier for holes": {"bar": "missed, with values 0.38 eV off on average against a bar of 0.34, though its error in a change is 0.17 where predicting no change has 0.49", "least_change_taken_as_resolved": "0.65 eV"}}, "failed": {"barrier for electrons": "an error in a change of 0.34 eV, against a bar of 0.17 and 0.33 for predicting no change"}}, "no_result": "The superlattice's relaxation did not settle.", "run_times": ["r²SCAN+rVV10 relaxation of a strained layer in VASP, 2 runs (32 atoms): 1,887 to 2,999 s each on 16 vCPUs (AMD EPYC).", "r²SCAN and HSE06 levels of a strained layer in VASP, 2 runs (32 atoms): 2,176 to 2,249 s each on 16 vCPUs (AMD EPYC).", "r²SCAN levels of a strained layer, without and with spin–orbit coupling, in VASP, 2 runs (32 atoms): 875 to 1,023 s each on 16 vCPUs (AMD EPYC, Intel Xeon).", "r²SCAN relaxation of the superlattice in VASP (128 atoms): 5,320 s on 60 vCPUs (AMD EPYC)."]}